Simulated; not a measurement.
{"series": "Crystals of M(iPr-guan)2(NMe2) (iPr-guan is CC(C)N=C(N(C)C)[N-]C(C)C; NMe2 is C[N-]C)", "what_changes": "the metal M, or the crystal's form", "about": "These values are gathered from the members' own records, and the series may have further members that aren't given here. A pair of members is compared in the methods that have both. The methods disagree on it if two put it in opposite orders, each by more than any stated margin, and it's otherwise too close to tell if one is within that margin. Signs are counted likewise. A percentage is null where the mean size is within the margin. Agreement between methods doesn't show that they're right.", "quantities": [{"quantity": "the static energy of sublimation, in kJ/mol", "methods_and_checks": ["Plane-wave PAW DFT in VASP 6.6.1, at 520 eV, without spin–orbit coupling. rev-vdW-DF2 relaxed the crystal, with its cell and in its starting symmetry unless a mode at Γ proved clearly unstable, and the free molecule. r²SCAN-D4, r²SCAN+rVV10 and, in all but the dearest crystals, PBE0-D4 are single points on those structures. The compound is taken to stay this crystal and to evaporate whole: melting, other crystal forms, the loss of a ligand and decomposition weren't calculated, so a value doesn't show that it can be sublimed. In a check against measurements, rev-vdW-DF2 met our marks for enthalpies and temperatures, but missed our mark for changes between like compounds. They're mostly halides, carbonyls, cyclopentadienyls and β-diketonates, with no amide or alkoxide. Some vibrations, single points and gases' shapes were redone after its first scores. On 69 measured crystals the enthalpy's mean error was 13% in rev-vdW-DF2, 13% in r²SCAN-D4, 19% in r²SCAN+rVV10 and 11% in PBE0-D4, with biases of +8%, +3%, +17% and +3%. Part of that is the measurements', as two of one compound differ by 13% on average, in the 39 that have several. In rev-vdW-DF2 the change between 92 like pairs was off by 14 kJ/mol (81% of its mean size), with the right sign in 40 of the 53 changes of 10 kJ/mol or more. On 29, the kelvins at which a measured pressure is reached were off by 8%, 12%, 8% and 12%, in that order of methods, and the pressures by a mean 1.0, 1.6, 1.0 and 1.7 powers of ten. For the 16 metal-organics, hypothetical packings included, log10 of the calculated pressure over the measured one averaged +1.2, +1.9, +0.1 and +2.4, and 9 M(acac)3's entropies of sublimation were 12 to 20% too high, which r²SCAN+rVV10's high enthalpies offset. Hypothetical packings were off by 24% in 25 enthalpies and 15% in 6 temperatures, in rev-vdW-DF2. The worst temperature, ZrBr4's, was off by -44%."], "members": [{"member": "Al(iPr-guan)2(NMe2) in C2/c, COD 4300829", "rev-vdW-DF2": 136.1, "r²SCAN-D4": 121.0, "r²SCAN+rVV10": 142.8, "PBE0-D4": 109.9}, {"member": "Ga(iPr-guan)2(NMe2) in P2_1/c, COD 4300827", "rev-vdW-DF2": 130.9, "r²SCAN-D4": 115.6, "r²SCAN+rVV10": 134.8, "PBE0-D4": 108.5}, {"member": "In(iPr-guan)2(NMe2) in P2_1/c, hypothetical, packed as its analogue in COD 4300827", "rev-vdW-DF2": 132.7, "r²SCAN-D4": 117.6, "r²SCAN+rVV10": 138.3, "PBE0-D4": 108.6}], "agreement": {"margin": 2.0, "all methods": {"on_each_member's_sign": {"agree": 3, "disagree": 0}, "on_each_pair's_order": {"agree": 0, "disagree": 0, "too_close_to_tell": 3}}, "r²SCAN-D4 against rev-vdW-DF2": {"on_each_member's_sign": {"agree": 3, "disagree": 0}, "on_each_pair's_order": {"agree": 2, "disagree": 0, "too_close_to_tell": 1}, "mean_difference": -15.2, "mean_absolute_difference_as_percent_of_the_mean_size": 11.4, "mean_absolute_difference_in_changes_between_members_as_percent_of_their_mean_size": 3.8}, "r²SCAN+rVV10 against rev-vdW-DF2": {"on_each_member's_sign": {"agree": 3, "disagree": 0}, "on_each_pair's_order": {"agree": 2, "disagree": 0, "too_close_to_tell": 1}, "mean_difference": 5.4, "mean_absolute_difference_as_percent_of_the_mean_size": 4.1, "mean_absolute_difference_in_changes_between_members_as_percent_of_their_mean_size": 53.8}, "PBE0-D4 against rev-vdW-DF2": {"on_each_member's_sign": {"agree": 3, "disagree": 0}, "on_each_pair's_order": {"agree": 0, "disagree": 0, "too_close_to_tell": 3}, "mean_difference": -24.2, "mean_absolute_difference_as_percent_of_the_mean_size": 18.2, "mean_absolute_difference_in_changes_between_members_as_percent_of_their_mean_size": 73.1}}}]}